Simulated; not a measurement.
{"material": "amorphous Ta₀.₇P₀.₃O₂.₅ on InGaSb₂", "family": "amorphous insulators on silicon, germanium and other cubic channels", "design": {"channel": "InGaSb2", "host": "Ta", "guest": "P", "share": 0.3, "nitrogen": 0}, "what": "one cell of amorphous Ta₀.₇P₀.₃O₂.₅", "formula": "Ta21O75P9", "method": "Quenched from the melt with the learned potential PET-MAD, which also gave the vibrations, and relaxed with its cell in r²SCAN (our DFT code). The gap with vibrations is from one snapshot, so its difference from the gap at rest is noisy. A gap is at Γ. It passes over one filled level for every 20 anions, and up to as many empty ones that are spread over fewer than ten atoms. The optical permittivity is from r²SCAN in VASP.", "check_against_measurements": {"summary": "This method failed its check, against internal photoemission from one group on 12 channels and photoemission from seven groups on silicon. Between channels, a change in the insulator's conduction edge over the channel's valence edge was 0.68 eV off (root mean square), where 0.5 was allowed and predicting no change gives 0.70. A change of insulator was 0.69 eV off for electrons, against 0.64, and 0.87 for holes, against 0.92. Without silica, both were about twice as far off as predicting no change. Against internal photoemission, the conduction edges of insulators other than silica lay 0.5 eV too low on silicon, on average, and 0.5 eV too high on germanium. Barriers for holes were 0.7 eV too high on average, and Al₂O₃'s and HfO₂'s on silicon 0.9 to 2.3 eV too high. Nine of the alloy channels weren't compared, SiGe among them. The channel's gap, which the barrier for electrons subtracts, is unchecked, as are the density, the permittivity and the bonds.", "properties": {}}, "caveats": ["By our own rule, a cell is partly crystallised if its cations' strongest Bragg peak is over half a perfect crystal's. Glassy ones have 0.15 to 0.4 of it, and some lie between.", "The hybrid's gaps of these glasses can miss those of real films by about 2 eV either way. Silica's is 9.9 eV against a measured 8.9 (Afanas'ev and Stesmans, 2000)."], "quench_ps": 13.8, "partly_crystallised": false, "density_g_cm3": 4.972, "optical_permittivity_zz": 3.262, "gap_ev": {"r2scan": 4.061, "hse06": 5.025, "dielectric_dependent_pbe0": 6.33, "dielectric_dependent_pbe0_with_vibrations": 6.006}, "cations": {"P": {"anions_around": 4.0, "median_bond_angstrom": 1.54}, "Ta": {"anions_around": 5.714, "median_bond_angstrom": 1.986}}, "largest_force_left_ev_angstrom": 0.055, "structure_from_learned_potential": {"lattice_angstrom": [[12.086, 0.0, 0.0], [0.0, 12.086, 0.0], [0.0, 0.0, 12.086]], "sites_fractional": [["Ta", 0.1648, 0.4108, 0.1165], ["O", 0.481, 0.397, 0.1725], ["Ta", 0.1466, 0.3347, 0.4103], ["O", 0.481, 0.6738, 0.9034], ["P", 0.4134, 0.9965, 0.2165], ["O", 0.01, 0.4203, 0.4041], ["O", 0.8792, 0.4442, 0.0296], ["Ta", 0.4324, 0.3805, 0.6686], ["O", 0.1305, 0.697, 0.2891], ["O", 0.4702, 0.2302, 0.0099], ["Ta", 0.818, 0.6234, 0.0044], ["O", 0.3108, 0.8173, 0.9336], ["O", 0.4592, 0.7955, 0.5604], ["O", 0.6152, 0.7616, 0.1754], ["O", 0.4181, 0.6703, 0.1076], ["O", 0.5711, 0.6092, 0.4768], ["O", 0.427, 0.472, 0.9542], ["Ta", 0.1988, 0.2506, 0.7092], ["O", 0.7289, 0.2622, 0.7043], ["O", 0.5949, 0.6601, 0.6927], ["O", 0.3453, 0.241, 0.6215], ["Ta", 0.0053, 0.3495, 0.9351], ["O", 0.8241, 0.3236, 0.4996], ["P", 0.9947, 0.9143, 0.5064], ["P", 0.1857, 0.9657, 0.644], ["O", 0.4031, 0.5022, 0.5659], ["Ta", 0.6779, 0.3164, 0.5586], ["O", 0.3029, 0.7395, 0.4079], ["O", 0.2547, 0.9334, 0.5432], ["O", 0.2892, 0.191, 0.8433], ["O", 0.3798, 0.1132, 0.1774], ["O", 0.6259, 0.5568, 0.2817], ["O", 0.2893, 0.6055, 0.8759], ["O", 0.901, 0.8332, 0.5406], ["P", 0.6741, 0.8336, 0.0841], ["O", 0.4146, 0.58, 0.2979], ["O", 0.6327, 0.4105, 0.4244], ["Ta", 0.4103, 0.1863, 0.4752], ["P", 0.643, 0.5349, 0.4051], ["O", 0.513, 0.2916, 0.5548], ["O", 0.4479, 0.5338, 0.7594], ["O", 0.1757, 0.3312, 0.2495], ["P", 0.4106, 0.5694, 0.8774], ["P", 0.9024, 0.4732, 0.1555], ["O", 0.1031, 0.7099, 0.7753], ["Ta", 0.3755, 0.8674, 0.4515], ["O", 0.025, 0.4853, 0.1747], ["O", 0.3251, 0.6929, 0.6755], ["Ta", 0.7112, 0.5573, 0.7283], ["O", 0.5851, 0.8564, 0.9947], ["O", 0.7672, 0.5607, 0.4251], ["O", 0.8574, 0.3834, 0.2331], ["O", 0.7115, 0.9295, 0.1566], ["O", 0.8055, 0.6397, 0.6268], ["Ta", 0.9067, 0.3055, 0.3691], ["O", 0.8342, 0.439, 0.7062], ["O", 0.2773, 0.2265, 0.4138], ["O", 0.7719, 0.7759, 0.0319], ["O", 0.4988, 0.2137, 0.3385], ["O", 0.6928, 0.4215, 0.8416], ["Ta", 0.2669, 0.5998, 0.3195], ["O", 0.5104, 0.833, 0.365], ["O", 0.0659, 0.9198, 0.6191], ["O", 0.4894, 0.3159, 0.7987], ["Ta", 0.6452, 0.8645, 0.3068], ["Ta", 0.5201, 0.5515, 0.1617], ["O", 0.2385, 0.5358, 0.1753], ["O", 0.839, 0.5815, 0.1676], ["O", 0.7311, 0.7741, 0.3998], ["O", 0.1002, 0.4628, 0.9652], ["O", 0.0483, 0.2793, 0.0581], ["Ta", 0.8355, 0.6951, 0.4864], ["O", 0.9509, 0.6544, 0.968], ["Ta", 0.3718, 0.3011, 0.9086], ["P", 0.7797, 0.3504, 0.7839], ["O", 0.8619, 0.2963, 0.8617], ["Ta", 0.4343, 0.7895, 0.0154], ["O", 0.4323, 0.038, 0.4887], ["Ta", 0.659, 0.1359, 0.3318], ["O", 0.3381, 0.9546, 0.3079], ["O", 0.4074, 0.9131, 0.1201], ["O", 0.536, 0.0069, 0.2538], ["Ta", 0.2394, 0.7441, 0.7959], ["O", 0.2906, 0.38, 0.7578], ["O", 0.629, 0.1987, 0.1761], ["Ta", 0.4864, 0.2417, 0.1646], ["O", 0.945, 0.802, 0.2647], ["O", 0.1769, 0.0903, 0.663], ["O", 0.2284, 0.9058, 0.7451], ["O", 0.7973, 0.1948, 0.3144], ["O", 0.7518, 0.6232, 0.8586], ["O", 0.1448, 0.3108, 0.5738], ["O", 0.2755, 0.338, 0.0317], ["P", 0.0287, 0.7526, 0.3366], ["O", 0.9621, 0.022, 0.4655], ["O", 0.0325, 0.2193, 0.3793], ["Ta", 0.4635, 0.6423, 0.6111], ["O", 0.6303, 0.5645, 0.064], ["O", 0.6579, 0.1781, 0.4819], ["O", 0.6144, 0.4435, 0.6432], ["O", 0.2241, 0.482, 0.4071], ["O", 0.0823, 0.2861, 0.8088], ["O", 0.9737, 0.6632, 0.4194], ["O", 0.0736, 0.8419, 0.4277], ["O", 0.707, 0.9933, 0.3694]]}, "structure_after_r2scan": {"lattice_angstrom": [[12.327, 0.468, -0.101], [0.468, 11.64, -0.206], [-0.101, -0.206, 12.311]], "sites_fractional": [["Ta", 0.1634, 0.4027, 0.1037], ["O", 0.482, 0.4011, 0.1788], ["Ta", 0.1685, 0.3449, 0.4011], ["O", 0.4684, 0.6723, 0.9061], ["P", 0.4027, 0.0124, 0.2012], ["O", 0.0287, 0.432, 0.4147], ["O", 0.8325, 0.3846, 0.08], ["Ta", 0.4592, 0.3719, 0.675], ["O", 0.0952, 0.6769, 0.3158], ["O", 0.4889, 0.2256, 0.013], ["Ta", 0.7655, 0.5278, 0.9961], ["O", 0.2956, 0.8268, 0.9262], ["O", 0.4183, 0.7766, 0.5262], ["O", 0.608, 0.7284, 0.1841], ["O", 0.4123, 0.678, 0.1095], ["O", 0.5711, 0.5996, 0.4838], ["O", 0.4212, 0.4678, 0.9439], ["Ta", 0.222, 0.2706, 0.6978], ["O", 0.7423, 0.2538, 0.7222], ["O", 0.5663, 0.682, 0.6865], ["O", 0.3722, 0.2391, 0.6179], ["Ta", 0.0251, 0.394, 0.9068], ["O", 0.8573, 0.3187, 0.5264], ["P", 0.9762, 0.9414, 0.5121], ["P", 0.181, 0.9826, 0.6282], ["O", 0.4093, 0.4865, 0.564], ["Ta", 0.7092, 0.3084, 0.5753], ["O", 0.2794, 0.7711, 0.3525], ["O", 0.2398, 0.9513, 0.5218], ["O", 0.3039, 0.1939, 0.8338], ["O", 0.383, 0.1419, 0.179], ["O", 0.6291, 0.538, 0.2938], ["O", 0.2845, 0.6092, 0.8616], ["O", 0.8833, 0.871, 0.5493], ["P", 0.6651, 0.7853, 0.0844], ["O", 0.4101, 0.5858, 0.2944], ["O", 0.6687, 0.4029, 0.4416], ["Ta", 0.4374, 0.1883, 0.4737], ["P", 0.6555, 0.5315, 0.4163], ["O", 0.5477, 0.2745, 0.5662], ["O", 0.4541, 0.533, 0.7575], ["O", 0.1856, 0.3354, 0.243], ["P", 0.4045, 0.5686, 0.8696], ["P", 0.888, 0.4558, 0.1709], ["O", 0.0947, 0.738, 0.7856], ["Ta", 0.3598, 0.8803, 0.4246], ["O", 0.0101, 0.4584, 0.1634], ["O", 0.3107, 0.6896, 0.6692], ["Ta", 0.694, 0.5821, 0.7109], ["O", 0.5689, 0.8356, 0.0121], ["O", 0.7689, 0.5768, 0.4362], ["O", 0.8615, 0.4137, 0.2834], ["O", 0.7147, 0.8803, 0.1521], ["O", 0.7848, 0.6769, 0.6336], ["Ta", 0.9322, 0.311, 0.3938], ["O", 0.8088, 0.4443, 0.7179], ["O", 0.3125, 0.2456, 0.4073], ["O", 0.7425, 0.7072, 0.0201], ["O", 0.5326, 0.2114, 0.3461], ["O", 0.7248, 0.3866, 0.8942], ["Ta", 0.2568, 0.6095, 0.3022], ["O", 0.4973, 0.8381, 0.3505], ["O", 0.0598, 0.9465, 0.6138], ["O", 0.5069, 0.3002, 0.8043], ["Ta", 0.6302, 0.8667, 0.2958], ["Ta", 0.5199, 0.5601, 0.1807], ["O", 0.2232, 0.5459, 0.1672], ["O", 0.83, 0.5744, 0.1468], ["O", 0.7029, 0.7978, 0.4177], ["O", 0.1191, 0.4941, 0.9715], ["O", 0.0673, 0.2973, 0.0176], ["Ta", 0.8231, 0.7236, 0.4935], ["O", 0.9022, 0.5114, 0.9258], ["Ta", 0.3861, 0.2976, 0.9073], ["P", 0.7964, 0.344, 0.7992], ["O", 0.907, 0.2944, 0.8361], ["Ta", 0.4167, 0.7949, 0.0141], ["O", 0.4362, 0.0325, 0.4788], ["Ta", 0.6966, 0.1578, 0.3329], ["O", 0.3312, 0.9841, 0.2936], ["O", 0.3748, 0.9371, 0.1008], ["O", 0.5263, 0.9934, 0.2209], ["Ta", 0.231, 0.7579, 0.7911], ["O", 0.3155, 0.3864, 0.7581], ["O", 0.6511, 0.2017, 0.1821], ["Ta", 0.5048, 0.2416, 0.1635], ["O", 0.8942, 0.7558, 0.339], ["O", 0.1773, 0.1111, 0.6551], ["O", 0.2296, 0.9142, 0.7217], ["O", 0.8346, 0.2047, 0.3188], ["O", 0.7029, 0.6002, 0.8551], ["O", 0.1784, 0.3291, 0.5628], ["O", 0.2868, 0.3344, 0.0294], ["P", 0.0082, 0.7327, 0.3864], ["O", 0.946, 0.0543, 0.4698], ["O", 0.0651, 0.2229, 0.3839], ["Ta", 0.4444, 0.6378, 0.604], ["O", 0.6179, 0.5275, 0.0657], ["O", 0.7059, 0.1728, 0.4889], ["O", 0.6168, 0.4444, 0.6546], ["O", 0.2343, 0.4973, 0.3986], ["O", 0.1066, 0.3407, 0.7806], ["O", 0.9811, 0.667, 0.4897], ["O", 0.0471, 0.8547, 0.43], ["O", 0.7064, 0.0009, 0.3333]]}, "run_times": ["r²SCAN and HSE06 on the channel's crystal in our DFT code (8 atoms): 296 s on 16 vCPUs (Intel Xeon).", "melt, quench and vibrations of the glass with PET-MAD, 6 runs (105 atoms): 1,186 to 1,490 s each on 4 vCPUs (Intel Xeon).", "r²SCAN relaxation of the glass in our DFT code, 6 runs (105 atoms): 248 to 983 s each on 16 vCPUs (AMD EPYC, Intel Xeon).", "levels of the glass in our DFT code, once with HSE06 and twice with dielectric-dependent PBE0, 6 runs (105 atoms): 275 to 430 s each on 16 vCPUs (AMD EPYC, Intel Xeon).", "melt and quench of the insulator on the channel with PET-MAD, 10 runs (261 atoms): 1,205 to 3,281 s each on 16 vCPUs (AMD EPYC).", "r²SCAN relaxation of the stack in our DFT code, 10 runs (261 atoms): 444 to 1,252 s each on 16 vCPUs (AMD EPYC, Intel Xeon)."]}